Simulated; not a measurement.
{"formula": "W2B", "space_group": "I4/mcm", "property": "optical response and colour of a metal", "method": {"name": "r²SCAN", "program": "dft", "known_error": "In our tests on 21 metals, its reflectance near 633 nm missed the measured one by 4 percentage points in the median, but by 19 to 28 in copper, TiN and AuAl₂, and in an earlier test by 38 in VN."}, "notes": ["The spectrum is that of independent particles, without local fields or spin–orbit coupling. The free electrons' damping isn't calculated, but taken as 0.1 eV. The transitions between bands are smeared by 0.1 eV, and their lifetimes, which would smooth peaks and dips, are left out.", "A reflectance is a flat surface's at normal incidence, and the colour is that of its mirror reflection in daylight. They and ε are means over polarisations. The film is free-standing and has that mean ε, and the sunlight is AM1.5G. The sphere is far smaller than the wavelength, and a value for a range is a mean over photon energy.", "The lowest plasmon is taken as the first energy at which ε₁ rises through zero with an ε₂ under 2, or under 5 if that zero is sharp."], "structure": {"cell": {"a": 5.561, "c": 4.758}, "sites": [["W", "8h", 0.1699, 0.6699, 0], ["B", "4a", 0, 0, 0.25]], "relaxed_in": "r²SCAN", "starting_structure": "a measured one from the Crystallography Open Database"}, "values": {"unscreened_plasma_energy_of_free_electrons_eV": 6.12, "least_unscreened_plasma_energy_over_polarisations_eV": 5.85, "polarisation_of_plasmon_and_onset": "along c", "lowest_plasmon_eV": null, "interband_onset_eV": null, "reflectance_percent": {"450 nm": 51, "550 nm": 49, "633 nm": 49, "650 nm": 50}, "permittivity_at_633_nm": {"ε1": 4.8, "ε2": 19}, "interband_ε2": {"0.5 eV": 55, "0.75 eV": 27, "1 eV": 17, "1.25 eV": 19, "1.5 eV": 21, "2 eV": 18, "3 eV": 18, "5 eV": 14}, "colour_CIELAB": {"L*": 75, "a*": 0, "b*": -1, "C*": 1}, "sunlight_absorbed_by_an_opaque_piece_percent": 41, "daylight_through_a_10_nm_film_percent": 22, "width_of_hyperbolic_range_eV": 0.0, "absorption_of_a_small_sphere_in_water_um2_per_um3": {"400 to 700 nm": 11, "700 to 1350 nm": 6.0}, "mean_interband_ε2_from_800_to_2500_nm": 25}, "ground_state": {"method": "r²SCAN", "program": "dft", "energy_above_hull_meV_per_atom": 0, "magnetic_order": "none"}, "notes_on_the_results": {"notes": ["The free electrons' plasma energy is 6.12 eV (5.9 across c and 6.6 along c). The plasmon is given for light polarised along c, where the crystal conducts best. That polarisation's ε₁ first rises through zero at 1.91 eV, but with an ε₂ of 11 that is too damped to count as a plasmon. That polarisation has no plasmon up to 24 eV.", "For light polarised along c, the ε₂ of the transitions between bands is already over 1 at 0.3 eV, the lowest energy that is looked at, so no onset is given.", "At 633 nm, by axis, ε is 6.7 + 23i across c and 1.1 + 11i along c. Depending on the polarisation, it reflects 52% across c and 42% along c, a contrast of 10 points.", "The absorption of a small sphere of it in water has no strong, clear peak between 0.5 and 5 eV, but rises to 34 μm² per μm³ by 5 eV. The sphere's plasmon needs ε₁ near −3.5 and a small ε₂.", "From 3.69 eV to 4.70 eV, ε₁ is negative for one polarisation and positive for another, and that is the widest of several such stretches. But to count as hyperbolic it has to be larger in size than ε₂ in both, and no such range is 0.05 eV wide. Within that stretch it comes nearest at 3.92 eV, where ε is −1.6 + 17i across c and 9.4 + 14i along c."]}, "run_times": {"this_property": ["r²SCAN single point with independent-particle optics (6 atoms, 768 k-points, 45 empty bands): 8.4 min on 4 vCPUs (Intel Xeon)."]}}